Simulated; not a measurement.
{"formula": "Sc6Pd2S", "space_group": "P2_1/c", "property": "Bader charges", "method": {"name": "r²SCAN, with Bader's analysis of the density", "program": "our DFT code", "known_error": "In our tests on over 100 crystals, our DFT code's and VASP's mean charges of an element differed by 0.01 e in the median, and by about 0.3 e at most, in perchlorates, where our DFT code's match a calculation with all the electrons."}, "notes": ["Sites are numbered by element in the order of the structure's list, and are given only where an element's atoms differ by 0.05 e or more.", "A Bader charge is not an oxidation state: in a salt it's usually smaller, and in an alloy it also counts how the atoms share the space.", "Our own script averages the atoms' charges, and gives any maximum of the density on a bond between two like atoms of a non-metal or metalloid to those atoms.", "Electrons between the atoms, as in an electride, count as an atom's unless the density has a maximum there."], "caution": "The crystal's structure or ground state is in some doubt; see the notes after the results.", "structure": {"cell": {"a": 6.065, "b": 6.727, "c": 10.994, "beta": 121.92}, "sites": [["Sc", "4e", 0.1201, 0.0371, 0.2571], ["Sc", "4e", 0.2416, 0.6706, 0.061], ["Sc", "4e", 0.4029, 0.19, 0.0646], ["Pd", "4e", 0.3095, 0.1052, 0.7558], ["S", "2a", 0, 0, 0]], "relaxed_in": "r²SCAN", "starting_structure": "a calculated one from the Alexandria database"}, "values": {"mean_charges_e": {"Sc": 1.21, "Pd": -2.77, "S": -1.76}, "charges_of_unlike_sites_e": {"Sc1": 1.3, "Sc2": 1.05, "Sc3": 1.29}, "mean_basin_volumes_Å3": {"Sc": 15.5, "Pd": 36.7, "S": 24.2}}, "ground_state": {"method": "r²SCAN", "program": "our DFT code", "energy_above_hull_meV_per_atom": 77, "magnetic_order": "ferromagnetic", "kind_of_order_is_decided_in_this_method": false}, "notes_on_the_results": {"notes": ["The remaining notes are on the crystal's structure and ground state.", "The magnetic order is undecided, since the lowest states are too close to rank with confidence. DFT often gives a metal weak moments that the real one lacks, so this one's may not be real."]}, "run_times": {"this_property": ["Our DFT code, r²SCAN single point with Bader charges (18 atoms, 252 k-points, spin-polarised): 2.8 min on 16 vCPUs (Intel Xeon)."]}}